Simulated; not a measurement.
{"material": "amorphous C₅₆H₃₃B₁₁ at 2.242 g/cm³", "nominal_atomic_percent": {"B": 11.0, "C": 56.0, "H": 33.0}, "how_its_cells_were_made": "Learned potentials (NEPs) cooled 6 melts of about 127 atoms (starting temperature 4000 K) at 8.8 to 35 K/ps, at the stated density. Of several coolings of each, the amorphous one of lowest energy was annealed by the learned potential PET-MAD. The amorphous ones were 6 from NEP89. VASP, in r²SCAN+rVV10 without spin, then relaxed each glass's atoms at 0 K. Springs hindered gas molecules from forming while it was hot. The density is an input. So fast a quench leaves far more dangling bonds than a real film has, and the composition may really crystallise or unmix.", "cell": "Number 5 of 6. One cell's values scatter about the glass's.", "atoms_in_the_cell": {"B": 14, "C": 72, "H": 42}, "structure": {"method": "A learned potential's quench, last relaxed in r²SCAN+rVV10 by our DFT code.", "cubic_cell_side_angstrom": 9.221, "positions_angstrom": {"B": [[5.21, 9.09, 3.09], [6.58, 1.56, 6.64], [4.38, 5.07, 1.04], [5.88, 8.33, 8.47], [0.47, 0.47, 2.4], [6.48, 3.35, 7.62], [2.81, 3.62, 1.0], [2.38, 5.22, 3.02], [8.51, 8.86, 4.26], [3.49, 5.94, 7.23], [3.98, 9.09, 5.3], [6.36, 6.95, 3.22], [1.32, 6.5, 8.58], [6.88, 5.27, 5.51]], "C": [[1.13, 2.18, 0.16], [0.93, 1.36, 8.35], [7.63, 3.32, 8.73], [0.63, 8.36, 1.49], [1.4, 3.2, 6.62], [9.18, 3.11, 6.78], [1.94, 5.65, 7.38], [7.57, 4.95, 4.21], [8.46, 3.86, 4.4], [2.29, 6.84, 0.52], [6.28, 2.97, 1.53], [6.72, 7.09, 8.77], [8.44, 4.07, 7.71], [5.79, 6.09, 8.66], [7.48, 1.79, 5.43], [6.9, 1.76, 1.71], [4.35, 6.55, 8.37], [2.09, 4.01, 7.68], [6.31, 0.5, 8.84], [5.74, 2.9, 3.93], [4.41, 5.43, 6.11], [1.49, 8.58, 6.03], [0.38, 6.8, 3.46], [2.78, 7.33, 4.17], [5.34, 2.32, 7.37], [0.64, 3.24, 2.3], [0.96, 1.87, 1.64], [6.57, 3.82, 0.38], [0.53, 7.38, 5.94], [1.65, 3.6, 9.11], [8.65, 7.56, 6.95], [3.63, 1.33, 5.85], [7.03, 0.42, 7.49], [5.01, 3.36, 5.13], [8.51, 7.6, 1.41], [6.16, 8.14, 2.26], [5.27, 8.64, 4.63], [7.32, 4.21, 6.61], [3.75, 6.46, 0.54], [2.03, 3.88, 2.43], [1.86, 7.53, 1.79], [2.69, 8.27, 5.14], [5.11, 1.47, 8.6], [8.44, 0.51, 5.57], [8.14, 3.18, 5.71], [3.89, 5.2, 3.61], [0.74, 0.77, 5.88], [4.65, 2.3, 6.14], [4.04, 0.68, 2.47], [4.1, 6.73, 3.72], [1.78, 6.7, 3.2], [5.38, 7.1, 4.43], [1.13, 5.95, 6.12], [0.1, 3.13, 3.65], [8.68, 6.38, 2.4], [4.65, 4.58, 2.5], [5.71, 4.87, 0.16], [7.29, 0.65, 0.78], [9.12, 7.16, 8.33], [7.39, 5.8, 3.0], [0.84, 1.84, 6.98], [5.51, 3.48, 2.66], [4.46, 8.0, 7.94], [8.11, 0.22, 2.95], [5.65, 6.26, 5.67], [7.48, 8.68, 1.81], [8.12, 7.14, 0.03], [7.99, 8.94, 6.8], [6.77, 1.98, 4.12], [3.98, 4.5, 4.99], [9.04, 7.41, 4.6], [7.27, 1.39, 3.0]], "H": [[8.99, 4.93, 8.04], [5.89, 6.94, 6.48], [4.96, 2.13, 0.23], [6.94, 5.24, 2.17], [1.17, 1.19, 4.98], [3.1, 0.53, 3.0], [1.71, 5.69, 5.24], [3.63, 4.33, 0.3], [3.45, 2.63, 1.0], [8.28, 0.82, 0.36], [5.81, 3.85, 5.65], [2.01, 1.72, 1.92], [3.0, 1.71, 5.04], [3.01, 1.17, 6.73], [0.84, 8.72, 0.5], [1.73, 3.28, 5.59], [0.59, 0.34, 8.47], [1.91, 8.58, 7.05], [2.64, 8.23, 2.04], [0.25, 5.32, 6.06], [0.52, 2.28, 4.17], [3.66, 8.6, 8.39], [4.36, 8.14, 6.86], [3.88, 0.48, 1.41], [4.2, 7.29, 1.08], [0.89, 4.31, 0.2], [3.16, 3.76, 7.61], [8.05, 6.93, 4.77], [3.0, 4.1, 5.2], [6.19, 9.01, 5.08], [2.57, 3.19, 3.11], [1.2, 0.37, 3.38], [8.14, 2.48, 9.16], [9.21, 5.64, 1.79], [4.22, 1.75, 2.53], [9.17, 3.81, 1.68], [7.84, 6.86, 6.68], [4.83, 4.74, 6.86], [4.18, 7.05, 2.68], [5.64, 7.82, 1.36], [2.34, 7.77, 9.1], [4.17, 0.95, 8.52]]}}, "density": {"method": "It's an input.", "g_per_cm3": 2.24}, "pressure": {"method": "The static pressure at that density, in r²SCAN+rVV10 by our DFT code.", "known_error": "It was within 1.5 GPa of VASP's in 19 films. It depends on the quench, and isn't a prediction of a deposited film's stress.", "caution": "Some of these results are doubtful; see the notes after them.", "gpa": 10.3, "notes_on_the_results": {"caution": ["At this density the quenched network is strongly compressed, so the values below aren't those of a film that is free of stress."]}}, "thermal_conductivity": {"method": "Calculated by the harmonic theory of Allen and Feldman, in r²SCAN+rVV10 without spin, by our plane-wave PAW DFT code. That relaxed the cell's atoms again at its volume, to 0.003 eV/Å, and found its force constants by perturbation theory, at 500 eV and the k-point (¼, ¼, ¼). They were interpolated to 4×4×4 wavevectors. The long-ranged forces of the Born charges are left out in this cell, where the filled and empty levels at that k-point, which may be a defect's, lie within 0.5 eV, and the levels there are smeared by 0.05 eV. A mode's diffusivity sums its couplings to the others by the heat flux, and we gave that sum's delta function a Gaussian's standard deviation of 2.6 meV, which is four spacings of the lower half of the modes. The modes have Bose–Einstein statistics, and the structure is frozen at every temperature. Anharmonicity, the long free paths of sound waves, any electrons' heat and a film's interfaces are left out.", "known_error": "It failed its check, and can read far too low. For 17 films of silicon nitride, silicon and carbon at room temperature, it gave a median 0.7 of the measured value, and 0.4 to 1.0 for eight in ten. It told them apart no better than one constant does. Hydrogenated silicon came out at a third of the measured value, and a bulk diamond-like carbon at under a tenth. Three carbon films read 0.8 to 1.5 at room temperature, and 0.4 to 0.9 at 100 K.", "cautions": ["Some of these results are doubtful; see the notes after them."], "at_300_k_w_per_m_k": 1.39, "along_x_y_and_z_at_300_k_w_per_m_k": [1.26, 1.38, 1.54], "by_temperature_w_per_m_k": {"100 K": 0.375, "150 K": 0.668, "200 K": 0.946, "250 K": 1.19, "300 K": 1.39, "400 K": 1.7, "500 K": 1.91, "600 K": 2.04}, "notes_on_the_results": {"cautions": ["In this cell, halving or doubling the Gaussian changes the value at 100 K by 25%."]}}, "run_times": ["r²SCAN+rVV10 relaxation, perturbation theory and Allen–Feldman sums in our DFT code (128 atoms): 429 s on 16 vCPUs (AMD EPYC)."]}